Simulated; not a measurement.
{"formula": "Mg4B2S6O25", "space_group": "P-3", "property": "relaxed structure and formation energy", "method": {"name": "r²SCAN", "program": "dft", "known_error": "On oxides and halides in our tests, it missed measured formation enthalpies by 0.07 eV per atom and volumes by 1% on average. Its competing phases and elements may have used one too. Put on one zero, their energies agreed within 0.13 meV per atom in nine of ten, but about one magnetic run in fifty ended in another state."}, "notes": ["A learned potential took the relaxation's first steps, and DFT finished it. No distortion of lower symmetry was looked for, except any that an order of spins or orbitals brings, so the crystal may be unstable against one.", "The hull is built from a list of measured and predicted phases of these elements, in the same method. Most of those were relaxed by a learned potential and then loosely by DFT, which in a few left the potential's cell as it was.", "A label such as Mg1 counts that element's sites, in the structure's order.", "Our list of phases has no other structure of this formula, so none was compared.", "The gap in r²SCAN is typically 20 to 30% too narrow, by our tests."], "values": {"formation_energy_eV_per_atom": -2.013, "energy_above_hull_meV_per_atom": 0, "cohesive_energy_eV_per_atom": 4.93, "band_gap_eV": 6.97, "gap_is_direct": true, "least_direct_gap_eV": 6.97, "density_g_per_cm3": 2.82, "volume_Å3_per_atom": 11.31, "magnetic_order": "none", "dimensions_of_bonding": 3, "is_polar": false, "nearest_neighbours_Å": {"B–O": 1.35, "S–O": 1.45, "Mg–O": 2.0}, "neighbours": {"Mg1 and Mg2": "6 O at 2.00 to 2.14 Å [MgO₆ octahedron, angles 76 to 96°]", "B": "4 O (1 at 1.35 and 3 at 1.50 Å)", "S": "4 O at 1.45 to 1.51 Å", "O1": "2 B at 1.35 Å (180° apart)", "O2": "1 B at 1.50 Å and 1 S at 1.51 Å (B–O–S 131°)", "O3": "1 S at 1.48 Å and 2 Mg at 2.13 and 2.14 Å", "O4 and O5": "1 S at 1.45 to 1.46 Å and 1 Mg at 2.00 to 2.03 Å"}, "shortest_distances_of_other_pairs_Å": {"Mg–Mg": 3.01}, "lowest_mixture_of_other_formulas": [{"formula": "MgS2O7", "space_group": "P-1", "share_of_atoms": 0.54, "formation_energy_eV_per_atom": -1.793, "structure_is_from": "the Materials Project"}, {"formula": "MgSO4", "space_group": "Cmcm", "share_of_atoms": 0.324, "formation_energy_eV_per_atom": -2.123, "structure_is_from": "the Materials Project"}, {"formula": "B2O3", "space_group": "P3_121", "share_of_atoms": 0.135, "formation_energy_eV_per_atom": -2.544, "structure_is_from": "the Materials Project"}], "energy_above_that_mixture_meV_per_atom": -12}, "structure": {"cell": {"a": 8.022, "c": 7.511}, "sites": [["Mg", "2d", "1/3", "2/3", 0.0464], ["Mg", "2d", "1/3", "2/3", 0.4469], ["B", "2c", 0, 0, 0.1798], ["S", "6g", 0.0405, 0.3529, 0.7481], ["O", "1a", 0, 0, 0], ["O", "6g", 0.0553, 0.864, 0.2622], ["O", "6g", 0.1224, 0.6089, 0.2468], ["O", "6g", 0.1561, 0.4235, 0.9092], ["O", "6g", 0.1523, 0.4325, 0.5869]], "relaxed_in": "r²SCAN", "before_relaxation": {"source": "a calculated one from the Open Quantum Materials Database", "space_group": "P-3", "cell": {"a": 7.935, "c": 7.437}, "sites": [["Mg", "2d", "1/3", "2/3", 0.0476], ["Mg", "2d", "1/3", "2/3", 0.4458], ["B", "2c", 0, 0, 0.1816], ["S", "6g", 0.0413, 0.3536, 0.7478], ["O", "1a", 0, 0, 0], ["O", "6g", 0.0624, 0.8669, 0.264], ["O", "6g", 0.1191, 0.6005, 0.2485], ["O", "6g", 0.1565, 0.4212, 0.9123], ["O", "6g", 0.1572, 0.4307, 0.5856]]}}, "notes_on_the_results": {"notes": ["Through its 6 O, each Mg shares a face with 1 Mg, and corners with 6 S. Through its 4 O, B shares corners with 1 B (B–O–B 180°) and 3 S. Through its 4 O, S shares corners with 4 Mg and 1 B.", "The formation energy is relative to hcp Mg, α-rhombohedral B, orthorhombic S₈ and O₂ molecules.", "The relaxed crystal is itself among the listed phases, one from OQMD.", "No moments survive from a start with parallel spins.", "The band gap is direct, at Γ."]}, "run_times": {"relaxation_and_ground_state": ["The learned potential PET-MAD, first guess at the structure, which DFT may not use (37 atoms): 14 s on 4 vCPUs (AMD EPYC).", "r²SCAN single point, 2 runs (37 atoms): 10 s (3×3×3 k-mesh, spin-polarised) and 10 s (5×5×5 k-mesh) on 16 vCPUs (AMD EPYC).", "r²SCAN relaxation (37 atoms, 3×3×3 k-mesh, 5 steps): 10 s on 16 vCPUs (AMD EPYC).", "r²SCAN single point with band energies (37 atoms, 3×3×3 k-mesh, bands at 50 k-points): 21 s on 16 vCPUs (AMD EPYC).", "r²SCAN single point with band energies (37 atoms, 3×3×3 k-mesh, bands at 5 k-points): 16 s on 4 vCPUs (AMD EPYC).", "Together these used 16 vCPU-minutes."]}}